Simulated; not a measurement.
{"formula": "Sc4AsTe4", "space_group": "C2/m", "property": "surface energy and work function", "of": {"face": "(3 1 -2)", "termination": "Sc, with Sc2AsTe4 at 0.13 Å beneath it as cut"}, "method": {"name": "r²SCAN+rVV10 on a slab", "program": "dft", "known_error": "In our r²SCAN tests, work functions were 0.2 eV too low on average and up to 0.7 (37 faces of 16 crystals), and five elements' mean surface energies within 21% of measurement; compounds' are untested."}, "notes": ["The surface stress is rough: in our test on one face of a metal, it went from 0.8 to 1.9 N/m with the mesh and the thickness.", "The cut breaks 7.3 Sc–Te (2.89 to 2.98 Å) and 2.4 Sc–As (2.74 Å) bonds per nm², for the two new faces together.", "The slab is bare and stoichiometric. A learned potential (PET-OMat) chose its cut and starting positions, from which r²SCAN+rVV10 relaxed it. A reconstruction may have been missed, and no other thickness was tried.", "The values leave out spin–orbit coupling."], "structure": {"cell": {"a": 13.505, "b": 4.038, "c": 9.969, "beta": 120.14}, "sites": [["Sc", "4i", 0.1919, 0, 0.2908], ["Sc", "4i", 0.4101, 0, 0.0918], ["As", "2a", 0, 0, 0], ["Te", "4i", 0.1945, 0, 0.7977], ["Te", "4i", 0.4009, 0, 0.5962]], "relaxed_in": "r²SCAN+rVV10", "starting_structure": "a guess, made by putting other elements into another crystal's structure, and relaxing or resizing it with learned potentials", "slab": {"atoms": 36, "thickness_A": 11.5, "surface_cell": {"a": 9.02, "b": 9.07, "gamma": 90.3}}}, "values": {"surface_energy_J_per_m2": 0.58, "work_function_eV": 4.08, "tensile_surface_stress_averaged_over_directions_N_per_m": 1.1, "outer_atoms_move_out_from_slab_middle_A": {"Sc": -0.28}}, "ground_state": {"method": "r²SCAN+rVV10", "program": "dft", "energy_above_hull_meV_per_atom": 11, "magnetic_order": "none"}, "run_times": {"this_property": ["The learned potential PET-OMat, first guess at the structure, which DFT may not use (9 atoms): 9 s on 4 vCPUs (AMD EPYC).", "The learned potential PET-OMat, screening and relaxations of candidate slabs, 3 runs (at most 112 atoms): from 28 s (1 face) to 2.0 min (18 faces) on 16 vCPUs, summing to 3.0 min.", "r²SCAN+rVV10 relaxation in a fixed cell, 4 runs (cell with vacuum): from 31 s (18 atoms, 81 k-points, 4 steps) to 95 s (36 atoms, 16 k-points, 4 steps) on 16 vCPUs, summing to 3.6 min.", "r²SCAN+rVV10 single point, 7 runs: from 20 s (9 atoms, 828 k-points) to 78 s (9 atoms, 966 k-points) on 16 vCPUs, summing to 4.6 min.", "Together these used 3.0 vCPU-hours.", "These runs were for 4 cuts of its faces together."]}}